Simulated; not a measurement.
{"formula": "ReH2Cl6", "space_group": "C2/c", "property": "Bader charges", "method": {"name": "r²SCAN+rVV10, with Bader's analysis of the density", "program": "our DFT code", "known_error": "In our tests on over 100 crystals, our DFT code's and VASP's mean charges of an element differed by 0.01 e in the median, and by about 0.3 e at most, in perchlorates, where our DFT code's match a calculation with all the electrons."}, "notes": ["Sites are numbered by element in the order of the structure's list, and are given only where an element's atoms differ by 0.05 e or more.", "A Bader charge is not an oxidation state: in a salt it's usually smaller, and in an alloy it also counts how the atoms share the space.", "Our own script averages the atoms' charges, and gives any maximum of the density on a bond between two like atoms of a non-metal or metalloid to those atoms.", "The values leave out spin–orbit coupling.", "The remaining notes are on the crystal's structure and ground state.", "Without a U, the gap in r²SCAN+rVV10 of a compound with moments on an open d shell can be several times too narrow.", "With spin–orbit coupling a gap in r²SCAN+rVV10 is usually too narrow, so it needn't be nearer the real one than the gap without.", "The magnetic orders were compared without spin–orbit coupling, which is strong on Re, and can change which is lowest.", "r²SCAN+rVV10 can choose the wrong magnetic order, or give one to a crystal that really has none."], "caution": "The crystal's structure or ground state is in some doubt; see the notes after the results.", "values": {"mean_charges_e": {"Re": 1.78, "H": 0.36, "Cl": -0.42}, "charges_of_unlike_sites_e": {"Cl1": -0.46, "Cl2": -0.43, "Cl3": -0.36}, "mean_basin_volumes_Å3": {"Re": 13.5, "H": 4.0, "Cl": 29.2}}, "structure": {"cell": {"a": 12.301, "b": 10.832, "c": 5.979, "beta": 97.87}, "sites": [["Re", "4e", 0, 0.092, 0.25], ["H", "8f", 0.124, 0.4754, 0.7967], ["Cl", "8f", 0.1102, 0.0746, 0.6093], ["Cl", "8f", 0.1146, 0.2337, 0.1319], ["Cl", "8f", 0.1292, 0.4093, 0.6168]], "relaxed_in": "r²SCAN+rVV10", "starting_structure": "a calculated one from the Alexandria database"}, "ground_state": {"method": "r²SCAN+rVV10", "program": "our DFT code", "energy_above_hull_meV_per_atom": 19, "magnetic_order": "antiferromagnetic"}, "notes_on_the_results": {"notes": ["The remaining notes are on the crystal's structure and ground state.", "In its magnetic order, a distortion strains the crystal by up to 0.3% and shifts atoms by up to 0.02 Å, which is averaged out in the structure that is given."]}, "run_times": {"this_property": ["Our DFT code, r²SCAN+rVV10 single point with Bader charges (36 atoms, 64 k-points, spin-polarised): 84 s on 16 vCPUs (Intel Xeon)."]}}